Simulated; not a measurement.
{"formula": "Ir2InAl", "space_group": "P4/mmm", "property": "electric field gradients and quadrupole couplings", "method": {"name": "r²SCAN", "program": "dft", "known_error": "These runs use's own PAW data, which differ from the ground state's."}, "notes": ["The gradients are for atoms at rest. Vzz is the tensor's principal value of largest size. A coupling is the size of eQVzz/h, for the isotope's tabulated quadrupole moment Q (Stone, IAEA, INDC(NDS)-0833, 2021).", "Spin–orbit coupling is left out, which can move the gradients at and beside Ir and In. In our tests it moved some heavy elements' by next to nothing, and Bi's in Bi₂Se₃ by over half."], "caution": "Some of these results are doubtful; see the notes after them.", "values": {"sites": {"Ir": {"Vzz_1e21_V_per_m2": 10.6, "asymmetry": 0.0, "Vzz_axis": "along c", "isotope": "191Ir", "quadrupole_coupling_size_MHz": 210, "highest_NQR_line_MHz": 105}, "In": {"Vzz_1e21_V_per_m2": -4.29, "asymmetry": 0.0, "isotope": "115In", "quadrupole_coupling_size_MHz": 80.1, "highest_NQR_line_MHz": 13.4}, "Al": {"Vzz_1e21_V_per_m2": -0.33, "asymmetry": 0.0, "isotope": "27Al", "quadrupole_coupling_size_MHz": 1.17, "highest_NQR_line_MHz": 0.352}}}, "structure": {"cell": {"a": 2.987, "c": 6.772}, "sites": [["Ir", "2g", 0, 0, 0.279], ["In", "1c", 0.5, 0.5, 0], ["Al", "1d", 0.5, 0.5, 0.5]], "relaxed_in": "r²SCAN", "starting_structure": "a calculated one from the Alexandria database"}, "ground_state": {"method": "r²SCAN", "program": "dft", "energy_above_hull_meV_per_atom": 42, "magnetic_order": "none"}, "notes_on_the_results": {"notes": ["By Löwdin's projections in the DFT code, Ir's d orbitals hold 8.23 electrons, and dxy + dx²−y² − (dxz + dyz)/2 − dz² is −0.06, with z along the axis of Vzz. These counts move charge from anions to cations, so they compare only between sites with like neighbours, and to about 0.03 electron. A positive imbalance makes Vzz more positive, but uneven p orbitals, which aren't counted, often outweigh it.", "The gradient at Ir is less sure than the known error says.", "At In and Al, a coarser mesh of k-points may change the gradient by up to a quarter, or by 0.04 × 10²¹ V/m² where it is small."]}, "run_times": {"this_property": ["r²SCAN single point with electric field gradients (4 atoms, 17,248 k-points): 1.7 min on 4 vCPUs (Intel Xeon).", "r²SCAN single point with electric field gradients on a coarser k-mesh as a check (4 atoms, 6,272 k-points): 19 s on 4 vCPUs (Intel Xeon).", "r²SCAN single point (4 atoms, 3,388 k-points): 13 s on 4 vCPUs (AMD EPYC).", "Together these used 9.1 vCPU-minutes."]}}